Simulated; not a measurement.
{"formula": "Ag6InSb", "space_group": "P-6m2", "property": "optical response and colour of a metal", "method": {"name": "r²SCAN", "program": "dft", "known_error": "In our tests on 21 metals, its reflectance near 633 nm missed the measured one by 4 percentage points in the median, but by 19 to 28 in copper, TiN and AuAl₂, and in an earlier test by 38 in VN."}, "notes": ["The spectrum is that of independent particles, without local fields or spin–orbit coupling. The free electrons' damping isn't calculated, but taken as 0.1 eV. The transitions between bands are smeared by 0.1 eV, and their lifetimes, which would smooth peaks and dips, are left out.", "A reflectance is a flat surface's at normal incidence, and the colour is that of its mirror reflection in daylight. They and ε are means over polarisations. The film is free-standing and has that mean ε, and the sunlight is AM1.5G. The sphere is far smaller than the wavelength, and a value for a range is a mean over photon energy. The dip is the lowest clear local minimum from 390 to 750 nm, and its place is only rough.", "r²SCAN puts the filled d bands of Ag too high, so any transitions from them begin too low, in a true metal by some tenths of an eV.", "The lowest plasmon is taken as the first energy at which ε₁ rises through zero with an ε₂ under 2, or under 5 if that zero is sharp. The strongest peak of energy loss can lie far higher. Over 8 eV ε₁ often grazes zero, so the plasmon can be many eV wide, and another zero could have counted. Its energy hasn't been tested against measurement."], "structure": {"cell": {"a": 6.055, "c": 4.774}, "sites": [["Ag", "3j", 0.506, 0.494, 0], ["Ag", "3k", 0.8322, 0.1678, 0.5], ["In", "1a", 0, 0, 0], ["Sb", "1d", "1/3", "2/3", 0.5]], "relaxed_in": "r²SCAN", "starting_structure": "a calculated one from the Alexandria database"}, "values": {"unscreened_plasma_energy_of_free_electrons_eV": 5.55, "least_unscreened_plasma_energy_over_polarisations_eV": 5.4, "polarisation_of_plasmon_and_onset": "none, as they are those of the mean ε", "lowest_plasmon_eV": 10.44, "interband_onset_eV": null, "reflectance_percent": {"450 nm": 66, "550 nm": 67, "633 nm": 77, "650 nm": 76}, "permittivity_at_633_nm": {"ε1": -19, "ε2": 16}, "dip_in_reflectance": {"wavelength_nm": 500, "reflectance_percent": 62}, "interband_ε2": {"0.5 eV": 90, "0.75 eV": 57, "1 eV": 46, "1.25 eV": 47, "1.5 eV": 31, "2 eV": 14, "3 eV": 8.0, "5 eV": 4.1}, "plasmonic_quality_−ε1/ε2_at_633_nm": 1.2, "colour_CIELAB": {"L*": 86, "a*": 5, "b*": 4, "C*": 7}, "sunlight_absorbed_by_an_opaque_piece_percent": 27, "daylight_through_a_10_nm_film_percent": 29, "width_of_hyperbolic_range_eV": 0.0, "absorption_of_a_small_sphere_in_water_um2_per_um3": {"400 to 700 nm": 18, "700 to 1350 nm": 3.0}, "mean_interband_ε2_from_800_to_2500_nm": 50}, "ground_state": {"method": "r²SCAN", "program": "dft", "energy_above_hull_meV_per_atom": 67, "magnetic_order": "none"}, "notes_on_the_results": {"notes": ["The free electrons' plasma energy is 5.55 eV (5.4 across c and 5.9 along c). The mean ε₁ first rises through zero at 8.20 eV, but with an ε₂ of 2.4 that is too damped to count as a plasmon. With such a loss a zero counts only if its width is under a fifth of its energy, and this one's width is more than that energy. The lowest zero that is sharp, or has little loss, is the plasmon at 10.44 eV.", "Up to 8 eV, the mean ε₂ of the transitions between bands has a local peak of 122 at 0.4 eV. It is already over 1 at 0.3 eV, the lowest energy that is looked at, so no onset is given. A clear window, in which it stays under 1 just above the plasmon, is looked for only where the plasmon lies under 5 eV.", "The absorption of a small sphere of it in water has no strong, clear peak between 0.5 and 5 eV, but rises to 116 μm² per μm³ by 5 eV. The sphere's plasmon needs ε₁ near −3.5 and a small ε₂."]}, "run_times": {"this_property": ["r²SCAN single point with independent-particle optics (8 atoms, 441 k-points, 118 bands, k·p interpolation between the k-points): 73 s on 4 vCPUs (AMD EPYC)."]}}